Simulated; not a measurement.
{"formula": "TiAuZn6", "space_group": "P4/mmm", "property": "Bader charges", "method": {"name": "r²SCAN, with Bader's analysis of the density", "program": "our DFT code", "known_error": "In our tests on over 100 crystals, our DFT code's and VASP's mean charges of an element differed by 0.01 e in the median, and by about 0.3 e at most, in perchlorates, where our DFT code's match a calculation with all the electrons."}, "notes": ["Sites are numbered by element in the order of the structure's list, and are given only where an element's atoms differ by 0.05 e or more.", "A Bader charge is not an oxidation state: in a salt it's usually smaller, and in an alloy it also counts how the atoms share the space.", "Our own script averages the atoms' charges, and gives any maximum of the density on a bond between two like atoms of a non-metal or metalloid to those atoms.", "Electrons between the atoms, as in an electride, count as an atom's unless the density has a maximum there.", "The values leave out spin–orbit coupling."], "values": {"mean_charges_e": {"Ti": 1.17, "Au": -0.93, "Zn": -0.04}, "charges_of_unlike_sites_e": {"Zn1": -0.22, "Zn2": 0.25, "Zn3": -0.07}, "mean_basin_volumes_Å3": {"Ti": 11.4, "Au": 20.8, "Zn": 14.2}}, "structure": {"cell": {"a": 4.077, "c": 7.065}, "sites": [["Ti", "1a", 0, 0, 0], ["Au", "1b", 0, 0, 0.5], ["Zn", "1c", 0.5, 0.5, 0], ["Zn", "1d", 0.5, 0.5, 0.5], ["Zn", "4i", 0, 0.5, 0.2497]], "relaxed_in": "r²SCAN", "starting_structure": "a calculated one from the Alexandria database"}, "ground_state": {"method": "r²SCAN", "program": "our DFT code", "energy_above_hull_meV_per_atom": 27, "magnetic_order": "none"}, "run_times": {"this_property": ["Our DFT code, r²SCAN single point with Bader charges (8 atoms, 720 k-points): 15 s on 4 vCPUs (AMD EPYC)."]}}